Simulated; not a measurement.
{"formula": "BaCaNiF6", "space_group": "P-31c", "property": "Bader charges", "method": {"name": "r²SCAN+U (U = 2.4 eV on Ni), with Bader's analysis of the density", "program": "our DFT code", "known_error": "In our tests on over 100 crystals, our DFT code's and VASP's mean charges of an element differed by 0.01 e in the median, and by about 0.3 e at most, in perchlorates, where our DFT code's match a calculation with all the electrons."}, "notes": ["A Bader charge is not an oxidation state: in a salt it's usually smaller, and in an alloy it also counts how the atoms share the space.", "Our own script averages the atoms' charges, and gives any maximum of the density on a bond between two like atoms of a non-metal or metalloid to those atoms.", "The remaining notes are on the crystal's structure and ground state.", "In our tests on five chlorides and bromides, the gap in r²SCAN with a U was up to 1.5 eV too narrow. We have tested no fluoride, whose gap may be several eV too narrow.", "r²SCAN+U can choose the wrong magnetic order, or give one to a crystal that really has none."], "caution": "The crystal's structure or ground state is in some doubt; see the notes after the results.", "structure": {"cell": {"a": 5.627, "c": 11.03}, "sites": [["Ba", "2b", 0, 0, 0], ["Ca", "2c", "1/3", "2/3", 0.25], ["Ni", "2d", "2/3", "1/3", 0.25], ["F", "12i", 0.03, 0.3807, 0.6457]], "relaxed_in": "r²SCAN+U (U = 2.4 eV on Ni)", "starting_structure": "a calculated one from the Alexandria database"}, "values": {"mean_charges_e": {"Ba": 1.76, "Ca": 1.67, "Ni": 1.48, "F": -0.82}, "mean_basin_volumes_Å3": {"Ba": 26.5, "Ca": 11.7, "Ni": 8.9, "F": 16.9}}, "ground_state": {"method": "r²SCAN+U", "program": "our DFT code", "energy_above_hull_meV_per_atom": 75, "magnetic_order": "ferromagnetic", "kind_of_order_is_decided_in_this_method": false}, "notes_on_the_results": {"notes": ["The remaining notes are on the crystal's structure and ground state.", "The magnetic order is undecided, since the lowest states are too close to rank with confidence."]}, "run_times": {"this_property": ["Our DFT code, r²SCAN+U single point with Bader charges (18 atoms, 196 k-points, spin-polarised): 29 s on 16 vCPUs (AMD EPYC)."]}}